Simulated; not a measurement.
{"formula": "La2MgIr4As3", "space_group": "P-4m2", "property": "electric field gradients and quadrupole couplings", "method": {"name": "r²SCAN", "program": "dft", "known_error": "These runs use's own PAW data, which differ from the ground state's."}, "notes": ["The gradients are for atoms at rest. Vzz is the tensor's principal value of largest size. A coupling is the size of eQVzz/h, for the isotope's tabulated quadrupole moment Q (Stone, IAEA, INDC(NDS)-0833, 2021). A site's number counts its element's sites in the structure's order.", "Spin–orbit coupling is left out, which can move the gradients at and beside Ir. In our tests it moved some heavy elements' by next to nothing, and Bi's in Bi₂Se₃ by over half."], "caution": "Some of these results are doubtful; see the notes after them.", "structure": {"cell": {"a": 4.156, "c": 10.873}, "sites": [["La", "2g", 0, 0.5, 0.252], ["Mg", "1a", 0, 0, 0], ["Ir", "1c", 0.5, 0.5, 0.5], ["Ir", "1d", 0, 0, 0.5], ["Ir", "2g", 0, 0.5, 0.8524], ["As", "1b", 0.5, 0.5, 0], ["As", "2g", 0, 0.5, 0.6304]], "relaxed_in": "r²SCAN", "starting_structure": "a calculated one from the Alexandria database"}, "values": {"sites": {"La": {"Vzz_1e21_V_per_m2": 6.48, "asymmetry": 0.05, "isotope": "139La", "quadrupole_coupling_size_MHz": 32.3, "highest_NQR_line_MHz": 6.91}, "Mg": {"Vzz_1e21_V_per_m2": -0.71, "asymmetry": 0.0, "isotope": "25Mg", "quadrupole_coupling_size_MHz": 3.4, "highest_NQR_line_MHz": 1.02}, "Ir1": {"Vzz_1e21_V_per_m2": -8.48, "asymmetry": 0.0, "Vzz_axis": "along c", "isotope": "191Ir", "quadrupole_coupling_size_MHz": 167, "highest_NQR_line_MHz": 83.6}, "Ir2": {"Vzz_1e21_V_per_m2": -6.57, "asymmetry": 0.0, "Vzz_axis": "along c", "isotope": "191Ir", "quadrupole_coupling_size_MHz": 130, "highest_NQR_line_MHz": 64.8}, "Ir3": {"Vzz_1e21_V_per_m2": 33.6, "asymmetry": 0.01, "Vzz_axis": "at right angles to c", "isotope": "191Ir", "quadrupole_coupling_size_MHz": 662, "highest_NQR_line_MHz": 331}, "As1": {"Vzz_1e21_V_per_m2": 1.9, "asymmetry": 0.0, "isotope": "75As", "quadrupole_coupling_size_MHz": 14.3, "highest_NQR_line_MHz": 7.15}, "As2": {"Vzz_1e21_V_per_m2": -4.45, "asymmetry": 0.43, "isotope": "75As", "quadrupole_coupling_size_MHz": 33.5, "highest_NQR_line_MHz": 17.3}}}, "ground_state": {"method": "r²SCAN", "program": "dft", "energy_above_hull_meV_per_atom": 83, "magnetic_order": "none"}, "notes_on_the_results": {"notes": ["By Löwdin's projections in the DFT code, Ir1's d orbitals hold 8.09 electrons, and dxy + dx²−y² − (dxz + dyz)/2 − dz² is −0.20, with z along the axis of Vzz; Ir2's d orbitals hold 8.07 electrons, and dxy + dx²−y² − (dxz + dyz)/2 − dz² is −0.11, with z along the axis of Vzz; Ir3's d orbitals hold 8.31 electrons, and dxy + dx²−y² − (dxz + dyz)/2 − dz² is −0.09, with z along the axis of Vzz. These counts move charge from anions to cations, so they compare only between sites with like neighbours, and to about 0.03 electron. A positive imbalance makes Vzz more positive, but uneven p orbitals, which aren't counted, often outweigh it.", "The gradient at Ir1, Ir2 and Ir3 is less sure than the known error says.", "At La, Mg, As1 and As2, a coarser mesh of k-points may change the gradient by up to a quarter, or by 0.04 × 10²¹ V/m² where it is small."]}, "run_times": {"this_property": ["r²SCAN single point with electric field gradients (10 atoms, 2,000 k-points): 3.1 min on 4 vCPUs (Intel Xeon).", "r²SCAN single point with electric field gradients on a coarser k-mesh as a check (10 atoms, 968 k-points): 1.7 min on 4 vCPUs (Intel Xeon).", "r²SCAN single point (10 atoms, 432 k-points): 39 s on 4 vCPUs (AMD EPYC).", "Together these used 22 vCPU-minutes."]}}